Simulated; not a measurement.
{"formula": "Sc3HfZr4", "space_group": "Pmm2", "property": "relaxed structure and formation energy", "method": {"name": "r²SCAN", "program": "dft", "known_error": "On alloys and other crystals with few anions or none in our tests, it missed measured formation enthalpies by 0.05 eV per atom and volumes by 1.5% on average. Its competing phases and elements may have used any of our builds. Put on one zero, their energies agreed within 0.13 meV per atom in nine of ten, but about one magnetic run in fifty ended in another state."}, "notes": ["A learned potential took the relaxation's first steps, and DFT finished it. No distortion of lower symmetry was looked for, except any that an order of spins or orbitals brings, so the crystal may be unstable against one.", "In our tests the cohesive energies of 22 transition metals missed by 0.4 eV per atom on average, and a compound carries its elements' errors in proportion.", "The states at the Fermi level are averaged over about 0.1 eV.", "A label such as Sc1 counts that element's sites, in the structure's order.", "The formation energy is relative to hcp Sc (ferromagnetic in r²SCAN, unlike the real metal; the moments lower that metal by about 40 meV per Sc atom), hcp Hf and ω-Zr (lower in r²SCAN than its usual form).", "Our list of phases has no other structure of this formula, so none was compared."], "structure": {"cell": {"a": 3.196, "b": 4.973, "c": 11.786}, "sites": [["Sc", "1a", 0, 0, 0], ["Sc", "1b", 0, 0.5, 0.1308], ["Sc", "1c", 0.5, 0, 0.5018], ["Hf", "1d", 0.5, 0.5, 0.6306], ["Zr", "1a", 0, 0, 0.7415], ["Zr", "1b", 0, 0.5, 0.3915], ["Zr", "1c", 0.5, 0, 0.2426], ["Zr", "1d", 0.5, 0.5, 0.8825]], "relaxed_in": "r²SCAN", "before_relaxation": {"source": "a calculated one from the Alexandria database", "space_group": "Pmm2", "cell": {"a": 3.172, "b": 4.958, "c": 11.825}, "sites": [["Sc", "1a", 0, 0, 0], ["Sc", "1b", 0, 0.5, 0.1321], ["Sc", "1c", 0.5, 0, 0.5017], ["Hf", "1d", 0.5, 0.5, 0.6321], ["Zr", "1a", 0, 0, 0.7429], ["Zr", "1b", 0, 0.5, 0.3913], ["Zr", "1c", 0.5, 0, 0.2431], ["Zr", "1d", 0.5, 0.5, 0.8839]]}}, "values": {"formation_energy_eV_per_atom": 0.049, "energy_above_hull_meV_per_atom": 75, "cohesive_energy_eV_per_atom": 5.1, "band_gap_eV": 0.0, "states_at_fermi_level_per_eV_per_atom": 1.1, "unenhanced_sommerfeld_coefficient_mJ_per_K2_per_mol_of_atoms": 2.59, "density_g_per_cm3": 6.01, "volume_Å3_per_atom": 23.42, "magnetic_order": "none", "formation_energy_with_spin_orbit_eV_per_atom": 0.047, "band_gap_with_spin_orbit_eV": 0.0, "states_at_fermi_level_with_spin_orbit_per_eV_per_atom": 1.1, "dimensions_of_bonding": 3, "is_polar": true, "nearest_neighbours_Å": {"Sc–Hf": 2.91, "Sc–Sc": 2.93, "Hf–Zr": 2.97, "Sc–Zr": 3.05}, "neighbours": {"Sc1 and Sc2": "4 Sc at 2.93 to 3.20 Å and 7 Zr at 3.05 to 3.33 Å", "Sc3": "2 Hf at 2.91 Å, 7 Zr (1 at 3.05, 4 at 3.23 and 2 at 3.25 Å) and 2 Sc at 3.20 Å", "Hf": "2 Sc at 2.91 Å, 7 Zr (1 at 2.97, 4 at 3.23 and 2 at 3.24 Å) and 2 Hf at 3.20 Å", "Zr1": "3 Sc (1 at 3.05 and 2 at 3.25 Å), 6 Zr (2 at 3.20 and 4 at 3.39 Å) and 4 Hf at 3.23 Å", "Zr2": "5 Sc (1 at 3.07 and 4 at 3.23 Å), 6 Zr (2 at 3.20 and 4 at 3.44 Å) and 2 Hf at 3.24 Å", "Zr3": "7 Sc (1 at 3.05, 4 at 3.24 and 2 at 3.28 Å) and 6 Zr (2 at 3.20 and 4 at 3.44 Å)", "Zr4": "1 Hf at 2.97 Å, 6 Zr (2 at 3.20 and 4 at 3.39 Å) and 6 Sc (4 at 3.26 and 2 at 3.33 Å)"}, "lowest_mixture_of_other_formulas": [{"formula": "ScHfZr4", "space_group": "Immm", "share_of_atoms": 0.75, "formation_energy_eV_per_atom": -0.035, "structure_is_from": "OQMD"}, {"formula": "Sc", "share_of_atoms": 0.25}], "energy_above_that_mixture_meV_per_atom": 75}, "notes_on_the_results": {"notes": ["The values with spin–orbit coupling rest on a further run, with no atom moved. All the others leave it out. The coupling's change in the states at the Fermi level is only rough, above all near a band's edge, since its tetrahedra aren't corrected for the bands' curvature.", "The hull is built from a list of measured and predicted phases of these elements, in the same method. Most of those were relaxed by a learned potential and then loosely by DFT, which in a few left the potential's cell as it was. Where a further search of such a phase's structure and magnetic order ended lower and lowers the hull, that result counts.", "No lower state came from starting with parallel or opposed spins."]}, "run_times": {"relaxation_and_ground_state": ["The learned potential PET-MAD, first guess at the structure, which DFT may not use (8 atoms): 10 s on 4 vCPUs (Intel Xeon).", "r²SCAN single point, 18 runs (8 atoms): from 19 s (160 k-points, light settings) to 62 s (160 k-points, spin-polarised, light settings) on 4 vCPUs (Intel Xeon), summing to 13 min.", "r²SCAN single point, 2 runs (16 atoms, spin-polarised, light settings): 35 s (80 k-points) and 40 s (108 k-points) on 16 vCPUs.", "r²SCAN relaxation (8 atoms, 192 k-points, 6 steps): 20 s on 16 vCPUs (Intel Xeon).", "r²SCAN single point with band energies (8 atoms, 252 k-points, bands at 227 k-points): 21 s on 16 vCPUs (Intel Xeon).", "r²SCAN single point with density of states (8 atoms, 120 k-points, 960-point k-mesh for the density of states): 13 s on 16 vCPUs (AMD EPYC).", "r²SCAN+SOC single point with density of states (8 atoms, 120 k-points, 960-point k-mesh for the density of states): 1.8 min on 16 vCPUs (Intel Xeon).", "Together these used 2.0 vCPU-hours."]}}